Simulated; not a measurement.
{"formula": "LiNb10O18", "space_group": "P2_1/c", "property": "pair of antisites", "of": {"defect": "Li and Nb on each other's sites", "charge": 0}, "method": {"name": "r²SCAN supercell, relaxed in a fixed cell", "program": "dft", "known_error": "It wasn't checked against measurement; in our tests larger cells changed it by up to 0.52 eV, and may change it by more where the two atoms aren't neighbours or leave their sites."}, "notes": ["An element's sites are numbered in the order in which the structure lists them."], "caution": "The crystal's structure or ground state is in some doubt; see the notes after the results.", "structure": {"cell": {"a": 7.895, "b": 9.393, "c": 10.229, "beta": 110.25}, "sites": [["Li", "2a", 0, 0, 0], ["Nb", "4e", 0.0065, 0.1154, 0.6704], ["Nb", "4e", 0.1762, 0.6259, 0.1252], ["Nb", "4e", 0.1979, 0.1251, 0.4823], ["Nb", "4e", 0.3927, 0.1104, 0.2695], ["Nb", "4e", 0.3856, 0.6388, 0.4414], ["O", "4e", 0.0118, 0.2391, 0.85], ["O", "4e", 0.1913, 0.7449, 0.4637], ["O", "4e", 0.2012, 0.0021, 0.3001], ["O", "4e", 0.1947, 0.5145, 0.3062], ["O", "4e", 0.2038, 0.2461, 0.1455], ["O", "4e", 0.4102, 0.0087, 0.0916], ["O", "4e", 0.3975, 0.5034, 0.1114], ["O", "4e", 0.4126, 0.7292, 0.2793], ["O", "4e", 0.4218, 0.2377, 0.4291]], "relaxed_in": "r²SCAN", "starting_structure": "a calculated one from the Materials Project"}, "values": {"energy_to_exchange_two_nearby_atoms_eV": null}, "ground_state": {"method": "r²SCAN", "program": "dft", "energy_above_hull_meV_per_atom": 32, "magnetic_order": "none", "kind_of_order_is_decided_in_this_method": false}, "notes_on_the_results": {"notes": ["Its energy isn't settled. Of the 52 atoms over 5.0 Å away, it moves 2 by more than the 0.5 Å that is allowed. The largest such move is Li's 1.07 Å, so the supercell may be too small for it, or the crystal unstable. The crystal itself has a lower form, into which the defect lets it relax. With both atoms back on their own sites, the supercell of 116 atoms relaxes to 16 meV per atom under the crystal, or 1.82 eV in all. There Li has moved furthest, by 1.47 Å, and to within 0.1 Å the space group is P1. In a supercell of 116 atoms that repeats every 10.5 Å, the calculation gave 2.10 eV for the exchange of Li–Nb5 (3.55 Å). The swap is set against the supercell relaxed without it, which lies 1.82 eV under the undistorted crystal. The cell's net moment changed by 0.99 μB. A lone swap's energy in this crystal may be very different, so nothing here counts as a value. A learned potential (PET-OMat) finds the crystal itself ready to distort, as DFT does, so DFT started from the undistorted crystal. Other minima weren't looked for, and one may be lower.", "The remaining notes are on the crystal's structure and ground state.", "The magnetic order is undecided, since the lowest states are too close to rank with confidence.", "The ground state's Fermi level lies about 0.3 eV above a gap of about 0.4 eV, with 2 electrons between them for every 58 atoms."]}, "run_times": {"this_property": ["Choice of a supercell: 1 s on 16 vCPUs (Intel Xeon).", "The learned potential PET-OMat, relaxations of a supercell with an antisite pair (116 atoms, 6 defect positions): 62 s on 16 vCPUs (Intel Xeon).", "r²SCAN relaxation in a fixed cell, 7 runs (116 atoms, 12 k-points): from 2.4 min (12 steps) to 11 min (20 steps) on 16 vCPUs, summing to 41 min.", "r²SCAN relaxation in a fixed cell, 5 runs (116 atoms, 12 k-points): from 14 s (spin-polarised, 9 steps) to 24 s (spin-polarised, 16 steps) on one H100 GPU, summing to 90 s.", "r²SCAN single point, 8 runs (116 atoms): from 92 s (12 k-points, spin-polarised) to 5.6 min (96 k-points) on 16 vCPUs, summing to 27 min.", "r²SCAN single point, 4 runs (116 atoms, 12 k-points, spin-polarised): 7 to 29 s each on one H100 GPU, summing to 51 s.", "r²SCAN single point (116 atoms, 96 k-points, spin-polarised): 8.2 min on 32 vCPUs (AMD EPYC).", "r²SCAN single point (58 atoms, 24 k-points): 40 s on 4 vCPUs (Intel Xeon 6975P-C).", "r²SCAN single point (58 atoms, 192 k-points): 59 s on 16 vCPUs (AMD EPYC).", "Together these used 23 vCPU-hours and 2.3 min of an H100.", "Its runs, timed or not, include those on the perfect crystal."]}}